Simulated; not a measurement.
{"material": "amorphous Zr₇₀Pb₃₀ oxide", "family": "optical oxide films and glasses", "design": {"base": "Zr", "second": "Pb", "second_percent": 30, "third": null, "third_percent": 0, "fourth": null, "fourth_percent": 0}, "nominal_atomic_percent": {"O": 62.96, "Pb": 11.11, "Zr": 25.93}, "method": "One cell of this glass, which learned potentials quenched from the melt and DFT then relaxed. One cell's values scatter about the glass's. Springs kept the hot anions from pairing. So fast a quench leaves more disorder than a real glass has, and the composition may really crystallise or unmix. VASP then calculated the cells in r²SCAN+rVV10 at one k-point, without spin. A learned potential proposes how the ions follow a strain or a field, and directions in which it slides are pinned. That can leave one cell's modulus a fifth too high. The moduli are Voigt's averages, an upper bound. Neighbours are counted within 1.32 times the cation's usual distance to its three nearest anions, and their means are over the cations. The mean bond length averages each kind of bond's median. The formation energy is from the elements' crystals and molecules, with no correction. The electrons' responses are plain r²SCAN's. The spectrum is of independent electrons on a finer mesh, with the empty bands raised by HSE06's shift. Tauc's line is fitted where α is 30,000 to 200,000 per cm, and no gap is given where it ends well below the cells' lowest transitions. The index is at 633 nm, from ε∞ in a finite field, with that spectrum's dispersion.", "check_against_measurements": {"summary": "Against measurements on dense films and bulk glasses of oxides and oxynitrides, this method's mean error, and its root-mean-square error in a change, were: density 1% low and 5% (45 cases); Young's modulus 18% low and 21% (29 cases); index 1% high and 3% (34 cases); dielectric constant κ 3% low and 37% (76 cases); Tauc gap 13% low and 23% (31 cases, and 1 with no value). Over amorphous materials of all sorts, they were 1% high and 2% for 50 bond lengths, and 1% high and 13% for 53 coordination numbers. No formation energy or thermal conductivity was compared.", "properties": {"density": {"bar": "met", "least_change_taken_as_resolved": "12%"}, "Young's modulus": {"bar": "missed, with an error in a change of 21% (23% among films), against a bar of 11% and 64% for predicting no change", "least_change_taken_as_resolved": "26%"}, "refractive index": {"bar": "missed, with an error in a change of 4.1% among films, against a bar of 3.5% and 19% for predicting no change", "least_change_taken_as_resolved": "7%"}, "dielectric constant κ": {"bar": "missed, with an error in a change of 37% (45% among films), against a bar of 15% and 90% for predicting no change", "least_change_taken_as_resolved": "57%"}, "Tauc gap": {"bar": "missed, with an error in a change of 23%, against a bar of 9% and 39% for predicting no change", "least_change_taken_as_resolved": "26%"}, "mean bond length": {"bar": "missed, with an error in a change of 2.7% among films, against a bar of 2% and 22% for predicting no change", "least_change_taken_as_resolved": "4%"}, "mean coordination number": {"bar": "missed, with an error in a change of 13% (15% among films), against a bar of 10% and 69% for predicting no change", "least_change_taken_as_resolved": "17%"}}}, "known_limit": "In the comparison with measurements, five of nine films with much La or Zr had a calculated κ of 1.6 to 1.8 times the measured one, though two of LaLuO₃ had a third too little. So a rise in κ that comes from adding either may not be real.", "atoms_in_the_cell": {"O": 63, "Pb": 11, "Zr": 26}, "density_g_per_cm3": 6.482, "youngs_modulus_gpa": 93.485, "mean_coordination": 6.162, "mean_bond_length_angstrom": 2.229, "formation_energy_ev_per_atom": -3.119, "static_dielectric_constant": 23.955, "refractive_index": 2.251, "tauc_gap_ev": 4.006, "bulk_modulus_gpa": 82.502, "shear_modulus_gpa": 35.65, "electronic_dielectric_constant": 4.83, "hse06_gap_between_levels_at_gamma_ev": 4.257, "failures": [], "structure_from_the_learned_potential": {"cubic_cell_side_angstrom": 11.369, "positions_angstrom": {"O": [[0.263, 6.563, 10.346], [8.992, 3.551, 3.312], [4.898, 8.134, 8.415], [8.841, 11.362, 7.144], [6.454, 9.856, 3.444], [3.912, 5.511, 11.078], [1.054, 0.532, 1.766], [3.941, 10.793, 8.842], [1.085, 9.349, 4.796], [4.99, 2.875, 7.99], [7.247, 0.931, 3.614], [8.254, 8.494, 1.439], [6.773, 8.933, 6.961], [8.028, 7.176, 4.314], [10.595, 8.877, 10.077], [4.703, 11.105, 5.593], [6.374, 5.587, 8.49], [9.954, 0.632, 2.738], [2.534, 2.81, 1.966], [7.892, 11.087, 0.879], [0.773, 0.595, 4.587], [9.731, 9.534, 3.67], [10.533, 10.066, 1.016], [1.454, 4.039, 10.546], [8.41, 6.966, 7.836], [6.136, 0.363, 7.902], [11.258, 7.42, 1.76], [1.124, 3.858, 7.647], [5.875, 7.519, 10.891], [2.642, 1.483, 6.054], [10.886, 7.9, 7.409], [0.824, 1.313, 10.624], [8.798, 4.618, 6.002], [2.688, 1.784, 8.825], [3.015, 11.307, 3.557], [7.985, 2.709, 8.156], [9.68, 2.517, 0.549], [6.608, 1.273, 10.306], [8.654, 5.833, 2.103], [6.217, 4.661, 4.645], [1.425, 10.417, 7.543], [1.506, 9.302, 2.205], [4.852, 0.27, 1.741], [4.425, 2.898, 10.704], [6.813, 4.722, 11.175], [10.917, 6.638, 4.057], [0.378, 3.195, 3.875], [3.521, 4.91, 8.549], [9.566, 0.139, 10.227], [1.86, 6.907, 5.412], [1.727, 10.078, 10.977], [4.422, 2.229, 3.949], [3.363, 9.121, 6.358], [9.819, 5.023, 8.946], [2.431, 7.507, 11.171], [5.845, 6.687, 2.071], [2.91, 6.781, 2.594], [3.37, 0.602, 11.052], [8.469, 7.395, 10.421], [4.078, 9.163, 1.288], [2.153, 7.147, 8.213], [2.712, 3.917, 5.224], [7.603, 9.768, 9.472]], "Pb": [[7.358, 2.398, 0.857], [4.069, 6.578, 6.968], [4.351, 4.427, 3.433], [5.727, 10.329, 0.067], [8.952, 9.221, 6.326], [10.629, 4.215, 1.897], [6.505, 2.108, 6.38], [5.852, 7.878, 4.121], [11.107, 3.069, 9.199], [0.426, 4.974, 5.615], [9.895, 1.983, 4.652]], "Zr": [[0.158, 10.628, 3.193], [1.336, 7.584, 3.505], [2.906, 3.155, 7.243], [2.497, 2.513, 0.02], [6.83, 7.801, 8.888], [1.985, 11.238, 9.368], [5.249, 0.419, 3.682], [9.516, 7.584, 2.884], [2.159, 5.908, 9.902], [1.357, 8.352, 6.834], [8.933, 9.533, 11.068], [5.185, 4.561, 9.854], [10.666, 0.756, 0.537], [4.112, 7.205, 0.976], [10.115, 7.085, 9.09], [5.069, 9.938, 7.292], [0.637, 8.428, 0.166], [4.8, 1.294, 9.335], [7.307, 6.519, 0.638], [8.03, 5.086, 4.21], [2.147, 2.176, 3.963], [8.185, 10.706, 2.788], [8.19, 4.773, 7.865], [2.508, 10.899, 5.561], [2.879, 10.816, 1.437], [8.098, 0.542, 8.821]]}}, "structure_relaxed_by_dft": {"cubic_cell_side_angstrom": 11.318, "positions_angstrom": {"O": [[0.211, 6.5, 10.357], [8.908, 3.519, 3.268], [4.89, 8.19, 8.451], [8.939, 11.197, 7.058], [6.409, 9.797, 3.496], [3.575, 5.193, 0.026], [1.029, 0.55, 1.778], [3.977, 10.892, 8.76], [1.078, 9.321, 4.806], [4.91, 2.842, 7.524], [7.174, 0.926, 3.543], [8.19, 8.439, 1.427], [6.712, 8.788, 6.825], [7.986, 7.141, 4.308], [10.522, 8.799, 10.032], [4.618, 11.09, 5.575], [6.375, 5.536, 8.499], [9.866, 0.624, 2.706], [2.692, 2.763, 1.979], [7.783, 10.99, 0.845], [0.737, 0.601, 4.572], [9.67, 9.491, 3.666], [10.463, 10.015, 1.007], [1.299, 3.953, 10.587], [8.4, 6.889, 7.752], [6.188, 0.39, 7.717], [11.218, 7.373, 1.789], [1.299, 4.307, 7.856], [5.615, 6.931, 10.772], [2.495, 1.551, 6.069], [10.884, 7.74, 7.404], [0.84, 1.319, 10.539], [8.819, 4.537, 5.996], [2.723, 1.945, 8.804], [2.983, 11.3, 3.534], [8.029, 2.645, 8.21], [9.661, 2.506, 0.482], [6.544, 1.113, 10.204], [8.63, 5.807, 2.121], [6.226, 4.581, 4.711], [1.433, 10.42, 7.543], [1.478, 9.263, 2.204], [4.827, 0.258, 1.684], [4.642, 2.968, 10.517], [6.947, 4.634, 11.277], [10.824, 6.618, 4.109], [0.357, 3.166, 3.794], [3.68, 4.946, 8.67], [9.491, 0.106, 10.162], [1.823, 6.87, 5.459], [1.732, 10.047, 10.912], [4.559, 2.199, 4.102], [3.362, 9.097, 6.358], [9.73, 4.937, 8.987], [2.413, 7.432, 11.066], [5.8, 6.712, 2.096], [2.873, 6.704, 2.685], [3.344, 0.705, 11.009], [8.319, 7.363, 10.365], [3.998, 9.092, 1.28], [2.198, 7.153, 8.247], [2.679, 3.932, 5.153], [7.531, 9.668, 9.359]], "Pb": [[7.326, 2.353, 0.835], [4.071, 6.576, 7.014], [4.325, 4.387, 3.393], [5.655, 10.382, 11.222], [8.97, 9.053, 6.243], [10.601, 4.188, 1.831], [6.349, 2.278, 5.841], [5.799, 7.81, 4.197], [11.113, 3.029, 9.083], [0.367, 5.012, 5.676], [9.829, 1.957, 4.643]], "Zr": [[0.139, 10.586, 3.171], [1.311, 7.56, 3.554], [2.913, 3.263, 7.185], [2.722, 2.697, 11.301], [6.824, 7.72, 8.763], [2.019, 11.295, 9.359], [5.187, 0.304, 3.629], [9.475, 7.562, 2.871], [2.065, 5.758, 9.848], [1.382, 8.341, 6.887], [8.859, 9.511, 10.966], [5.228, 4.883, 10.111], [10.648, 0.758, 0.477], [3.983, 7.129, 1.031], [10.042, 6.994, 9.07], [5.097, 9.938, 7.248], [0.638, 8.379, 0.163], [4.887, 1.441, 9.046], [7.285, 6.504, 0.717], [8.044, 5.054, 4.229], [2.094, 2.174, 3.943], [8.131, 10.65, 2.75], [8.134, 4.631, 7.868], [2.458, 10.895, 5.588], [2.85, 10.804, 1.398], [8.098, 0.574, 8.634]]}}, "run_times": ["melt and quench on the learned potential PET-MAD-S 1.6 (with VASP's single points, to correct its pressure), 6 runs (100 to 102 atoms): 3,357 to 5,413 s each on 4 vCPUs (AMD EPYC, Intel Xeon).", "r²SCAN+rVV10 relaxation in VASP, 6 runs (100 to 102 atoms): 335 to 1,082 s each on 16 vCPUs (AMD EPYC, Intel Xeon).", "r²SCAN response to a field in VASP, 4 runs (100 atoms): 1,357 to 2,713 s each on 16 vCPUs (AMD EPYC, Intel Xeon).", "r²SCAN response to a field in VASP (again, by damped steps, as the Born charges had missed their sum rule), 4 runs (100 atoms): 3,363 to 4,603 s each on 16 vCPUs (AMD EPYC, Intel Xeon).", "r²SCAN+rVV10 force constants in VASP, 4 runs (100 atoms): 366 to 719 s each on 16 vCPUs (AMD EPYC).", "r²SCAN+rVV10 elastic constants in VASP, 6 runs (100 to 102 atoms): 722 to 1,812 s each on 16 vCPUs (AMD EPYC).", "HSE06 levels in VASP, 4 runs (100 atoms): 278 to 522 s each on 16 vCPUs (AMD EPYC, Intel Xeon).", "r²SCAN optical spectrum in VASP, 4 runs (100 atoms): 663 to 1,465 s each on 16 vCPUs (AMD EPYC, Intel Xeon)."]}